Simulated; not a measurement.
{"formula": "SrSeO3", "space_group": "P2_1/c", "property": "dielectric response", "method": {"name": "r²SCAN perturbation theory, at 0 K", "program": "dft", "known_error": "In our tests against measurements, in r²SCAN, electronic permittivities of main-group and closed-shell compounds were typically 4% too high (65 crystals), and static ones under 20 were 4% off (85, mostly measured at room temperature)."}, "notes": ["The indices and the reflectance, at normal incidence, hold well below the gap and above the vibrations, and the polarisability is by Clausius and Mossotti's relation. A single permittivity is a mean over directions, and the single index and the reflectance follow from the mean electronic permittivity. The principal indices are listed lowest first, and the birefringence is their spread.", "Tensors have x along a and y in the plane of a and b, and a Born tensor is that of the atom at its site's listed position, with a row for each direction of the field. An element's sites are numbered in the structure's order.", "The listed frequencies are harmonic, at Γ and transverse, with each degenerate set given once. Stability away from Γ wasn't calculated.", "The remaining notes are on the crystal's structure and ground state.", "The gap in r²SCAN is typically 20 to 30% too narrow, by our tests."], "structure": {"cell": {"a": 6.674, "b": 7.106, "c": 8.47, "beta": 127.18}, "sites": [["Sr", "4e", 0.1515, 0.136, 0.3747], ["Se", "4e", 0.3524, 0.665, 0.5994], ["O", "4e", 0.0964, 0.6873, 0.984], ["O", "4e", 0.2206, 0.0195, 0.9421], ["O", "4e", 0.3869, 0.5929, 0.8055]], "relaxed_in": "r²SCAN", "starting_structure": "a calculated one from the Alexandria database"}, "values": {"static_permittivity": 8.07, "electronic_permittivity": 3.1, "ionic_permittivity": 4.97, "refractive_index": 1.76, "principal_refractive_indices": [1.695, 1.774, 1.812], "birefringence": 0.118, "reflectance_below_the_gap": 0.076, "electronic_polarisability_Å3_per_formula_unit": 7.87, "static_permittivity_tensor": [[8.05, 0, -0.73], [0, 7.97, 0], [-0.73, 0, 8.18]], "electronic_permittivity_tensor": [[2.88, 0, -0.07], [0, 3.15, 0], [-0.07, 0, 3.27]], "born_charges_e": [{"site": "Sr", "mean": 2.59, "tensor": [[2.42, -0.21, 0.06], [-0.16, 2.71, 0.09], [0.06, 0.27, 2.64]]}, {"site": "Se", "mean": 2.5, "tensor": [[1.8, -0.38, -0.35], [-0.39, 2.61, -0.17], [-0.33, -0.2, 3.1]]}, {"site": "O1", "mean": -1.72, "tensor": [[-1.72, -0.35, -0.19], [-0.77, -1.91, -0.57], [-0.34, -0.35, -1.53]]}, {"site": "O2", "mean": -1.66, "tensor": [[-1.05, -0.34, 0.15], [0.1, -2.16, 0.69], [-0.23, 0.71, -1.78]]}, {"site": "O3", "mean": -1.71, "tensor": [[-1.44, -0.24, 0.34], [-0.32, -1.25, 0.27], [0.85, 0.6, -2.44]]}], "infrared_active_frequencies_cm-1": [82, 94, 105, 107, 111, 151, 154, 161, 181, 191, 196, 200, 207, 224, 251, 349, 362, 413, 418, 426, 436, 687, 693, 740, 759, 827, 828], "permittivity_that_each_adds": [0.1, 0.0, 0.24, 0.29, 0.91, 0.5, 0.1, 0.39, 0.58, 0.06, 0.02, 0.18, 0.18, 0.21, 0.15, 0.07, 0.08, 0.06, 0.0, 0.17, 0.04, 0.22, 0.12, 0.25, 0.0, 0.02, 0.04], "other_optical_frequencies_cm-1": [66, 72, 90, 102, 108, 110, 119, 123, 144, 160, 164, 182, 185, 188, 195, 209, 237, 243, 345, 358, 391, 410, 454, 458, 705, 737, 750, 774, 814, 827], "highest_polar_longitudinal_frequency_cm-1": 857}, "ground_state": {"method": "r²SCAN", "program": "dft", "energy_above_hull_meV_per_atom": 5, "magnetic_order": "none"}, "notes_on_the_results": {"notes": ["Of the 4.97 that the ions add to the mean permittivity, 0.91 comes from the vibration at 111 cm⁻¹ (kinetic energy 57% O and 37% Sr), 0.58 from that at 181 cm⁻¹ (49% Sr, 33% O and 18% Se) and 0.50 from that at 151 cm⁻¹ (38% Sr, 33% Se and 29% O). The lowest vibration that adds 0.1 or more is at 105 cm⁻¹ (52% O and 42% Se), and adds 0.24. The polar vibrations' mean frequency, weighted by what each adds and taken over inverse squares, is 156 cm⁻¹. That leaves out those under 94 cm⁻¹, which together add only 0.10.", "The lowest optical vibration's kinetic energy is 43% Sr, 35% Se and 22% O, and the highest one's 89% O and 11% Se.", "The structure's symmetry forbids piezoelectricity.", "The remaining notes are on the crystal's structure and ground state.", "The crystal lies 5 meV per atom above another structure of this formula, a measured one (COD 2213989) in space group P2_1/m."]}, "run_times": {"this_property": ["r²SCAN DFPT Γ-point phonons, permittivity and Born charges with their ground state (20 atoms, 36 k-points, further k-points of its own for the field's response): 89 s on 16 vCPUs (Intel Xeon)."]}}